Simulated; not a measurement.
{"property": "adsorption energy", "adsorbate": "H", "adsorbate_name": "hydrogen atom", "adsorbate_formula": "H", "surface": "θ-TaN(0001), with a full layer of NH in the places of the next N", "series": ["Adsorption of single atoms on θ-TaN(0001), with a full layer of NH in the places of the next N, changing the element", "Adsorption of H on NHx-ended nitrides, changing the nitride"], "definition": "The energy of the slab with one adsorbate, less those of the relaxed clean slab and the free adsorbate, so that a negative one means binding. It has no zero-point, thermal or spin–orbit term.", "method": "Plane-wave PAW DFT, with a dipole correction and Gaussian smearing of 0.2 eV, extrapolated to none. r²SCAN+rVV10 relaxed the slabs at a cutoff of 570 eV with a shifted 2×2 mesh, and their energies are single points with a shifted 3×3 mesh. rev-vdW-DF2, vdW-DF2 and RPBE each relaxed the lowest structure and its references again, with no search of its own (so a looser form may be lower in it) and with the slab scaled to its own lattice, at 510 eV (570 for vdW-DF2). The free adsorbate is in a box, at Γ with 0.01 eV of smearing. The DFT code's cutoffs are the middle of a smooth edge, and its single points have its search for lower electronic states. The slab's runs have no spin, and that with the adsorbate was tested for a magnetic state.", "slab": "The slab was cut from the bulk crystal, with 7 atomic layers, and Ta outermost on both sides. The lowest 3 are held at the bulk's places. Its cell has 48 Ta, 48 N and 12 H, and one adsorbate on one side, which is 1.12 per nm².", "search": "The learned potential PET-MAD with D3 and another learned potential proposed poses from 128 starts and 8 further moves. DFT took a few steps in 6 trials, and went on to relax 3. The search didn't look for reactions with the surface or for sites beneath it, which may lie lower. Starts were put in contact, so a barrier may lie between the gas and a structure here.", "known_errors": "This sort of face wasn't checked against measurements. On others r²SCAN+rVV10 mostly bound small adsorbates too strongly, with mean errors of 23% for atoms, radicals and CO on bare metals, 31% for other molecules there and 41% on bare conducting compounds. Against the RPA on its own structures, on Cu, Ru, Mo and TiN, r²SCAN+rVV10 bound molecules more strongly by 0.42 eV on average (44%, in 38 cases), and atoms and radicals by 0.45 eV (12%, in 17). rev-vdW-DF2 did so by 21% and 13%. In 70 random cases, two searches that were at least as thorough as this one differed by over 0.05 eV in five (by up to 1.2 eV, or about 50%), and in a sixth only one of them found a minimum with the molecule whole. So a lower structure is missed in a few per cent or more. In 25 cases, 1.3 to 2 times the area moved the energy by 0.02 eV on average (1%), and 0.19 at most. On ten metallic faces two more held layers moved CO's and O's energies by 0.06 eV on average (2%), and by 0.13 at most.", "notes": ["θ-TaN has the structure of WC, and isn't the usual hexagonal phase, ε. Barrier films are mostly cubic or amorphous. The full, ordered layer is an idealised ending."], "adsorption_energy_eV": {"r²SCAN+rVV10": -2.46, "rev-vdW-DF2": -2.4, "vdW-DF2": -2.36, "RPBE": -2.11}, "agreement": "The 4 functionals agree on the sign. They span 0.35 eV, or 14% of r²SCAN+rVV10's value.", "the_same_from_half_of_H2_eV": {"r²SCAN+rVV10": -0.13, "rev-vdW-DF2": 0.03, "vdW-DF2": 0.09, "RPBE": 0.17}, "in_r²SCAN+rVV10": {"geometry": {"about": "A bond here is a distance within 0.4 Å of the sum of two covalent radii, or 0.3 Å with H.", "binding": "It is bonded to 3 Ta of the surface, in a hollow with no atom of the next layer beneath it.", "bonds_to_the_surface": {"adsorbate H to surface Ta (which had 6 N among its neighbours)": {"ang": [1.76, 1.76, 1.76], "bond_index_ICOBI": [0.27, 0.27, 0.27]}}, "height_of_its_lowest_H_over_the_outermost_N_ang": -1.49, "largest_move_in_the_slab_but_for_H_ang": {"Ta": 0.05}, "shortest_distance_to_its_periodic_images_ang": 10.15}, "parts_of_the_energy_eV": {"straining_the_slab": 0.14, "joining_the_two_in_those_shapes": -2.6}, "rVV10's_term_within_the_whole_eV": -0.05, "bader_charges_e": {"net_on_the_adsorbate's_atoms": -0.47, "at_its_closest_bonds_before_and_after": {"surface Ta (which had 6 N among its neighbours)": [1.88, 1.98]}}, "work_function_clean_and_covered_eV": [2.97, 2.93], "d_band_centre_of_the_clean_site_from_the_fermi_level_eV": {"Ta": 2.13}, "moments_muB": {"free_adsorbate": 1.0, "clean_slab": 0.0, "slab_with_the_adsorbate": 0.0, "of_which_on_the_adsorbate_by_hirshfeld": 0.0}, "vibrations": {"about": "Harmonic and unscaled. The slab is fixed. Modes against the surface are rough, and those under 100 cm⁻¹ aren't listed.", "adsorbed_per_cm": [2138, 2135, 945], "change_of_zero_point_energy_on_adsorption_eV": 0.32}, "other_relaxed_structures": [{"binding": "It is bonded to 1 N of the surface.", "closest_bonds": ["adsorbate H to surface N (which had bonds to 1 H and 3 Ta), 1.02 Å"], "energy_from_the_same_zero_eV": -2.36}], "structure": {"about": "In Å, from the slab's nearest atom, with z along the outward normal.", "cell_ang": [[10.15, 0.0, 0.0], [-5.075, 8.79, 0.0], [0.0, 0.0, 28.0]], "adsorbate": ["H -0.87 -1.51 -0.27"], "nearest_atoms_of_the_slab": ["Ta 0.00 0.00 0.00", "Ta -2.61 -1.51 0.00", "Ta 0.00 -3.01 0.00", "N -1.73 -0.01 -1.50", "N 0.85 -1.50 -1.50", "N -1.73 -3.00 -1.50", "N 0.83 -1.50 1.23", "N -1.72 -0.04 1.23", "N -1.72 -2.97 1.23", "H -1.72 -2.98 2.24", "H -1.71 -0.03 2.24", "H 0.84 -1.50 2.24", "Ta -0.02 -0.04 -2.88", "Ta -0.02 -2.97 -2.88", "Ta -2.56 -1.51 -2.88", "Ta -2.56 1.42 -0.01", "Ta 2.51 -1.51 -0.01", "Ta -2.56 -4.43 -0.01", "N 0.82 1.42 -1.48", "N -4.25 -1.51 -1.48", "N 0.82 -4.43 -1.48", "N -4.27 -1.50 1.23", "N 0.83 -4.45 1.23", "N 0.84 1.45 1.23"]}}, "as_the_other_functionals_relaxed_it": {"rev-vdW-DF2": {"lattice_longer_by_percent": 0.3, "bond_from_its_H_to_Ta_ang": 1.77}, "vdW-DF2": {"lattice_longer_by_percent": 2.7, "bond_from_its_H_to_Ta_ang": 1.8}, "RPBE": {"lattice_longer_by_percent": 1.2, "bond_from_its_H_to_Ta_ang": 1.78}}, "orbital_levels_from_the_vacuum_eV": {"about": "An empty level within 1.2 eV of the vacuum is left out.", "r²SCAN+rVV10": {"free_adsorbate": {"highest_filled": -7.98}}}, "runs_below": "They are those on the slab with its adsorbate, and any that ran out of memory. The references' had like inputs, and are left out with their warnings. The first steps were stopped after six on purpose, which the DFT code can call a failure.", "run_times": ["relaxations with a learned potential, and not DFT (109 atoms): 6 s on one shared H100.", "search for poses with the learned potential PET-MAD-S 1.6.0 and D3 (109 atoms): 887 s on 16 vCPUs (AMD EPYC).", "r²SCAN+rVV10 first steps from several poses in the DFT code, 2 runs (109 atoms): 638 to 2,173 s each on 8 vCPUs (AMD EPYC).", "r²SCAN+rVV10 relaxation (109 atoms): 372 s on 8 vCPUs (AMD EPYC).", "r²SCAN+rVV10 forces at displaced structures, for vibrations, in the DFT code (109 atoms): 609 s on 8 vCPUs (AMD EPYC).", "r²SCAN+rVV10 single point (109 atoms): 8,016 s on 16 vCPUs (AMD EPYC).", "r²SCAN+rVV10 single point (109 atoms): 712 s on 8 vCPUs (AMD EPYC).", "run in the DFT code that needed more memory: 1,082 s on 8 vCPUs (AMD EPYC).", "rev-vdW-DF2 relaxation (109 atoms): 153 s on 8 vCPUs (AMD EPYC).", "rev-vdW-DF2 single point (109 atoms): 216 s on 8 vCPUs (AMD EPYC).", "vdW-DF2 relaxation (109 atoms): 191 s on 8 vCPUs (Intel Xeon).", "vdW-DF2 single point (109 atoms): 307 s on 8 vCPUs (AMD EPYC).", "RPBE relaxation (109 atoms): 135 s on 8 vCPUs (Intel Xeon).", "RPBE single point (109 atoms): 194 s on 8 vCPUs (AMD EPYC)."]}